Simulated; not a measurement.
{"molecule": "AlMe(NH2)2", "what": "How diamido(methyl)aluminium ionises, takes up an electron and breaks into ions, in the gas", "formula": "CH7AlN2", "ligands": {"Me": "methyl", "NH2": "amido"}, "about": "Each species is calculated as one molecule in vacuum, in its lowest form found. Molecules are chosen to fill series, and some have never been made.", "series": ["The ions of MMe(NH2)2, in the gas", "The ions of Al(NH2)2X, in the gas", "The ions of AlMeX2, in the gas", "The ions of AlMe₃₋ₙ(NH2)ₙ, in the gas", "The ions of AlMe(NH2)ₙ, in the gas", "Ions by the loss of Me from MMe(NH2)2, in the gas", "Ions by the loss of X from Al(NH2)2X, in the gas", "Ions by the loss of Me from AlMeX2, in the gas", "Ions by the loss of Me from AlMe₃₋ₙ(NH2)ₙ, in the gas", "Ions by the loss of Me from AlMe(NH2)ₙ, in the gas", "Ions by the loss of NH2 from MMe(NH2)2, in the gas", "Ions by the loss of NH2 from Al(NH2)2X, in the gas", "Ions by the loss of X from AlMeX2, in the gas", "Ions by the loss of NH2 from AlMe₃₋ₙ(NH2)ₙ, in the gas"], "method": {"program": "PySCF 2.15.1, with density fitting. Our own code converges most of its orbitals, by direct minimisation, moves the atoms, and does some of its sums in a faster order.", "structures": "Relaxed in ωB97X-D3(BJ) and def2-TZVP (def2-SVP on C and H past 12 atoms), with core potentials beyond Kr, and with diffuse s and p functions for an anion. Differences of its forces gave the harmonic vibrations. Hirshfeld's charges and spins rest on spherical, spin-restricted Hartree–Fock atoms in their ground configurations, with fractional fillings.", "search": "A neutral's shapes, conformers and spins were searched with the learned potential OrbMol-v2, and then with DFT. Each ion was relaxed in its likely spins, first in def2-SVP, from the neutral's structure, from forms that the potential proposed and, with up to 8 atoms, from stretched and bent ones. It's the lowest form that any start reached, even if its bonds changed. Other isomers weren't searched for, and may lie lower.", "energies": "Differences of single points on those structures, with all electrons and scalar relativity (X2C), in x2c-TZVPPall with diffuse s, p and d functions (on H, x2c-TZVPall with a diffuse s). Each electronic state is the lowest found in ωB97X-D3(BJ), and the other methods start from it. Open shells are unrestricted, and so is a singlet where that was found to lower it. The main method is ωB97M-V, whose VV10 term is added after convergence, and B2GP-PLYP is a double hybrid. Each species has the spin that is lowest in ωB97M-V, unless all three other functionals put another lower. PBE0, and r²SCAN more so, tend to spread a hole or an extra electron too widely, which makes such ions too stable. An anion counts only if it holds its electron, in ωB97M-V and at its own structure, since the energy of one that doesn't depends on the basis.", "CCSD(T)": "On BHandHLYP's determinant of the same state, in x2c-QZVPPall with diffuse s to f functions (on H, x2c-TZVPPall with diffuse s and p). The empty orbitals are cut to the natural ones with fillings over about 10⁻⁴, and MP2 adds the rest. The valence is correlated, with the outer core of groups 1 to 12 and the filled d shell of groups 13 and 14. It isn't extrapolated to a complete basis.", "shared_terms": "Every method's value includes the same spin–orbit shift, from two-component X2C with Boettger's screening, in a split-valence basis, with 30% exact and 70% non-collinear Slater exchange, whose spin part is scaled where a transition metal's spin would otherwise change. In tests that scaling itself lowered a state by up to 0.14 eV (2% of an ionisation energy), and which states had it isn't recorded. The shift can also miss much of a degenerate level's lowering, which matters most in small radicals of heavy metals. Adiabatic values and thresholds are for 0 K, with the same unscaled zero-point energies. Vertical ones have none. An affinity is positive where the anion lies below the neutral.", "neutrals_whose_search_was_refined_in_PBE0-D3(BJ)_in_dft": ["AlMe(NH2)2", "Al(NH2)2", "CH3", "AlMe(NH2)", "NH2"]}, "checks_against_measurements": ["On 58 measured vertical ionisation energies of main-group molecules (all closed-shell, and mostly halides, hydrides and organics), ωB97M-V is off by a mean of 0.14 eV (1.3%), which passes the limit of 3% that was set beforehand, as do its trends. Its mean signed error is -0.7%, and its largest is 0.64 eV. Its differences between related molecules are 8% off, and 123 of the 123 that are clearly not zero have the right sign. The other methods' mean errors are PBE0-D3(BJ) 2.6% on 58, r²SCAN-D4 3.9% on 58, B2GP-PLYP-D3(BJ) 1.5% on 58, CCSD(T) 0.8% on 57.", "On 34 measured adiabatic ionisation energies of main-group molecules (mostly small hydrides, halides and alkyls, and none of Ga, In, Sn or Zn), ωB97M-V is off by a mean of 0.16 eV (1.6%), which passes the limit of 3% that was set beforehand, as do its trends. It had no case like this one, so this counts as unchecked.", "On 16 measured thresholds of dissociative ionisation (of halomethanes, three hydrides and three carbonyls), ωB97M-V is off by a mean of 0.25 eV (2.1%), which passes the limit of 3% that was set beforehand, as do its trends. It had no case like this one, so this counts as unchecked.", "Vertical affinities and the other thresholds have no check of their own."], "check_of_the_search": "120 of these molecules, of up to 25 atoms, were drawn at random and calculated again from other starts, with twice the search. Of 63 main-group ones, 59 kept their ionisation energies and adiabatic affinity within 0.05 eV (about 0.5% of an ionisation energy), and in 1 a value changed by over 0.2 eV or only one search found the ion. Of 57 with a transition metal, 54 kept their ionisation energies and adiabatic affinity within 0.05 eV (about 0.5% of an ionisation energy), and in none a value changed by over 0.2 eV or only one search found the ion.", "check_in_a_second_code": "Psi4 1.11 repeated ωB97M-V's single points for 56 small molecules drawn at random, from its own first guess and with no search for the electronic state. Of 99 adiabatic ionisation energies and affinities, 88 agree within 0.02 eV (about 0.2% of an ionisation energy, or 1% of an affinity), and 9 differ by over 0.1 eV. In 8 of those Psi4's total energies are the higher, as they would be if it stopped in a higher state. The median difference is 0.3 meV. ", "ionisation": {"vertical_ionisation_energy": {"eV": {"ωB97M-V": 9.24, "PBE0-D3(BJ)": 8.86, "r²SCAN-D4": 8.66, "B2GP-PLYP-D3(BJ)": 9.17, "CCSD(T)": 9.37}, "agreement": "They agree on its sign, and span 0.71 eV (8% of ωB97M-V's).", "of_which_eV": {"spin–orbit": 0.0}}, "adiabatic_ionisation_energy": {"eV": {"ωB97M-V": 8.95, "PBE0-D3(BJ)": 8.72, "r²SCAN-D4": 8.57, "B2GP-PLYP-D3(BJ)": 8.94, "CCSD(T)": 9.02}, "agreement": "They agree on its sign, and span 0.45 eV (5% of ωB97M-V's).", "of_which_eV": {"zero-point": -0.02, "spin–orbit": 0.0}}, "the_ion's_relaxation_from_the_neutral's_structure_in_ωB97M-V_eV": -0.28, "the_orbital_that_is_emptied_in_ωB97M-V": {"percent_on": {"N 2p": 99}, "rms_radius_Å": 1.9, "without_that_electron_it_is_a": "doublet"}}, "attachment": {"notes": ["At the neutral's structure, AlMe(NH2)2⁻ isn't bound in these calculations, so no vertical affinity is given.", "No form of AlMe(NH2)2⁻ was found that holds its electron and lies less than 1 eV above AlMe(NH2)2, in ωB97X-D3(BJ) and without zero-point energy."]}, "breaking": {"a_threshold_is": "The least energy that an electron has to bring, for two parts at rest in their lowest forms. An ion can appear later than that, since no barrier or rate of breaking is calculated, and attachment happens only at the molecule's resonances, which aren't calculated either. A negative threshold means that the step gives out energy. To break a bond into neutrals or an ion pair, an electron usually has to excite the molecule first, which can take several eV more than the energy given. Only the breaks that are listed were calculated, and another, such as one within a ligand or the loss of H2 or HX, may need less.", "breaks": [{"parts": [{"species": "Al(NH2)2", "name": "diamidoaluminium", "spins": {"Al(NH2)2": "doublet", "Al(NH2)2⁺": "singlet", "Al(NH2)2⁻": "singlet"}, "in_ωB97M-V_eV": {"adiabatic ionisation energy": 6.47, "adiabatic electron affinity": 1.12}}, {"species": "CH3", "name": "methyl radical", "spins": {"CH3": "doublet", "CH3⁺": "singlet", "CH3⁻": "singlet"}, "in_ωB97M-V_eV": {"adiabatic ionisation energy": 9.74, "adiabatic electron affinity": 0.05}}], "thresholds": [{"bond dissociation energy at 0 K": "AlMe(NH2)2 → Al(NH2)2 + CH3", "eV": {"ωB97M-V": 3.77, "PBE0-D3(BJ)": 3.49, "r²SCAN-D4": 3.35, "B2GP-PLYP-D3(BJ)": 3.56, "CCSD(T)": 3.63}, "agreement": "They agree on its sign, and span 0.42 eV (11% of ωB97M-V's).", "of_which_eV": {"zero-point": -0.19, "spin–orbit": 0.0}}, {"dissociative ionisation": "e⁻ + AlMe(NH2)2 → Al(NH2)2⁺ + CH3 + 2 e⁻", "eV": {"ωB97M-V": 10.24, "PBE0-D3(BJ)": 10.2, "r²SCAN-D4": 10.11, "B2GP-PLYP-D3(BJ)": 10.17, "CCSD(T)": 10.28}, "agreement": "They agree on its sign, and span 0.17 eV (2% of ωB97M-V's).", "of_which_eV": {"zero-point": -0.16, "spin–orbit": 0.0}, "dissociation_energy_of_AlMe(NH2)2⁺_into_these_in_ωB97M-V_eV": 1.29}, {"dissociative ionisation": "e⁻ + AlMe(NH2)2 → Al(NH2)2 + CH3⁺ + 2 e⁻", "eV": {"ωB97M-V": 13.5, "PBE0-D3(BJ)": 13.48, "r²SCAN-D4": 13.5, "B2GP-PLYP-D3(BJ)": 13.33, "CCSD(T)": 13.44}, "agreement": "They agree on its sign, and span 0.17 eV (1% of ωB97M-V's).", "of_which_eV": {"zero-point": -0.15, "spin–orbit": 0.0}, "dissociation_energy_of_AlMe(NH2)2⁺_into_these_in_ωB97M-V_eV": 4.55}, {"dissociative attachment": "e⁻ + AlMe(NH2)2 → Al(NH2)2⁻ + CH3", "eV": {"ωB97M-V": 2.65, "PBE0-D3(BJ)": 2.55, "r²SCAN-D4": 2.47, "B2GP-PLYP-D3(BJ)": 2.6, "CCSD(T)": 2.54}, "agreement": "They agree on its sign, and span 0.18 eV (7% of ωB97M-V's).", "of_which_eV": {"zero-point": -0.24, "spin–orbit": 0.0}}, {"dissociative attachment": "e⁻ + AlMe(NH2)2 → Al(NH2)2 + CH3⁻", "eV": {"ωB97M-V": 3.72, "PBE0-D3(BJ)": 3.56, "r²SCAN-D4": 3.48, "B2GP-PLYP-D3(BJ)": 3.61, "CCSD(T)": 3.57}, "agreement": "They agree on its sign, and span 0.24 eV (6% of ωB97M-V's).", "of_which_eV": {"zero-point": -0.22, "spin–orbit": 0.0}}, {"ion pair": "e⁻ + AlMe(NH2)2 → Al(NH2)2⁺ + CH3⁻ + e⁻", "eV": {"ωB97M-V": 10.19, "PBE0-D3(BJ)": 10.27, "r²SCAN-D4": 10.24, "B2GP-PLYP-D3(BJ)": 10.21, "CCSD(T)": 10.23}, "agreement": "They agree on its sign, and span 0.08 eV (1% of ωB97M-V's).", "of_which_eV": {"zero-point": -0.19, "spin–orbit": 0.0}}]}, {"parts": [{"species": "AlMe(NH2)", "name": "amido(methyl)aluminium", "spins": {"AlMe(NH2)": "doublet", "AlMe(NH2)⁺": "singlet", "AlMe(NH2)⁻": "singlet"}, "in_ωB97M-V_eV": {"adiabatic ionisation energy": 6.24, "adiabatic electron affinity": 0.99}}, {"species": "NH2", "name": "amino radical", "spins": {"NH2": "doublet", "NH2⁺": "triplet", "NH2⁻": "singlet"}, "in_ωB97M-V_eV": {"adiabatic ionisation energy": 11.11, "adiabatic electron affinity": 0.67}}], "thresholds": [{"bond dissociation energy at 0 K": "AlMe(NH2)2 → AlMe(NH2) + NH2", "eV": {"ωB97M-V": 4.71, "PBE0-D3(BJ)": 4.4, "r²SCAN-D4": 4.35, "B2GP-PLYP-D3(BJ)": 4.57, "CCSD(T)": 4.63}, "agreement": "They agree on its sign, and span 0.36 eV (8% of ωB97M-V's).", "of_which_eV": {"zero-point": -0.19, "spin–orbit": 0.0}}, {"dissociative ionisation": "e⁻ + AlMe(NH2)2 → AlMe(NH2)⁺ + NH2 + 2 e⁻", "eV": {"ωB97M-V": 10.94, "PBE0-D3(BJ)": 10.86, "r²SCAN-D4": 10.88, "B2GP-PLYP-D3(BJ)": 10.93, "CCSD(T)": 11.05}, "agreement": "They agree on its sign, and span 0.19 eV (2% of ωB97M-V's).", "of_which_eV": {"zero-point": -0.18, "spin–orbit": 0.0}, "dissociation_energy_of_AlMe(NH2)2⁺_into_these_in_ωB97M-V_eV": 1.99}, {"dissociative ionisation": "e⁻ + AlMe(NH2)2 → AlMe(NH2) + NH2⁺ + 2 e⁻", "eV": {"ωB97M-V": 15.81, "PBE0-D3(BJ)": 15.49, "r²SCAN-D4": 15.43, "B2GP-PLYP-D3(BJ)": 15.66, "CCSD(T)": 15.76}, "agreement": "They agree on its sign, and span 0.38 eV (2% of ωB97M-V's).", "of_which_eV": {"zero-point": -0.26, "spin–orbit": 0.0}, "dissociation_energy_of_AlMe(NH2)2⁺_into_these_in_ωB97M-V_eV": 6.86}, {"dissociative attachment": "e⁻ + AlMe(NH2)2 → AlMe(NH2)⁻ + NH2", "eV": {"ωB97M-V": 3.72, "PBE0-D3(BJ)": 3.57, "r²SCAN-D4": 3.58, "B2GP-PLYP-D3(BJ)": 3.73, "CCSD(T)": 3.62}, "agreement": "They agree on its sign, and span 0.16 eV (4% of ωB97M-V's).", "of_which_eV": {"zero-point": -0.25, "spin–orbit": 0.0}}, {"dissociative attachment": "e⁻ + AlMe(NH2)2 → AlMe(NH2) + NH2⁻", "eV": {"ωB97M-V": 4.04, "PBE0-D3(BJ)": 3.86, "r²SCAN-D4": 3.82, "B2GP-PLYP-D3(BJ)": 3.93, "CCSD(T)": 3.91}, "agreement": "They agree on its sign, and span 0.22 eV (5% of ωB97M-V's).", "of_which_eV": {"zero-point": -0.21, "spin–orbit": 0.0}}, {"ion pair": "e⁻ + AlMe(NH2)2 → AlMe(NH2)⁺ + NH2⁻ + e⁻", "eV": {"ωB97M-V": 10.27, "PBE0-D3(BJ)": 10.32, "r²SCAN-D4": 10.34, "B2GP-PLYP-D3(BJ)": 10.29, "CCSD(T)": 10.32}, "agreement": "They agree on its sign, and span 0.07 eV (1% of ωB97M-V's).", "of_which_eV": {"zero-point": -0.19, "spin–orbit": 0.0}}]}], "notes": ["In ωB97M-V the lowest dissociative ionisation here is e⁻ + AlMe(NH2)2 → Al(NH2)2⁺ + CH3 + 2 e⁻, at 10.24 eV. It's the lowest in the other methods too.", "In ωB97M-V the lowest dissociative attachment here is e⁻ + AlMe(NH2)2 → Al(NH2)2⁻ + CH3, at 2.65 eV. It's the lowest in the other methods too."]}, "structures": [{"species": "AlMe(NH2)2", "spin": "singlet", "in_ωB97X-D3(BJ)": {"parts": [{"part": "Al", "count": 1, "Hirshfeld_charge_e": 0.58}, {"part": "Me", "count": 1, "distances_Å": {"Al–C": 1.95}, "Hirshfeld_charge_e": -0.19}, {"part": "NH2", "count": 2, "distances_Å": {"Al–N": 1.777}, "Hirshfeld_charge_e": -0.2}], "angles_degrees": {"C–Al–N": [121], "N–Al–N": [119]}, "zero_point_energy_eV": 2.367, "atoms_Å": "Al 0.000 0.000 0.000; C -1.660 -0.971 -0.322; H -2.520 -0.430 0.085; H -1.848 -1.107 -1.392; H -1.652 -1.963 0.139; N 1.180 -0.581 1.194; H 1.067 -1.423 1.736; H 2.050 -0.133 1.434; N 0.361 1.492 -0.894; H 1.190 2.057 -0.795; H -0.249 1.898 -1.586"}}, {"species": "AlMe(NH2)2⁺", "spin": "doublet", "⟨S²⟩_in_ωB97M-V": 0.76, "starts_relaxed": {"by the learned potential": 26, "by DFT": 2}, "in_ωB97X-D3(BJ)": {"parts": [{"part": "Al", "count": 1, "Hirshfeld_charge_e": 0.73, "Hirshfeld_spin": 0.02}, {"part": "Me", "count": 1, "distances_Å": {"Al–C": 1.911}, "Hirshfeld_charge_e": -0.06, "Hirshfeld_spin": 0.0}, {"part": "NH2", "count": 1, "distances_Å": {"Al–N": 1.75}, "Hirshfeld_charge_e": -0.05, "Hirshfeld_spin": 0.12}, {"part": "NH2", "count": 1, "distances_Å": {"Al–N": 1.951}, "Hirshfeld_charge_e": 0.38, "Hirshfeld_spin": 0.87}], "angles_degrees": {"C–Al–N": [117, 142], "N–Al–N": [102]}, "zero_point_energy_eV": 2.351, "atoms_Å": "Al 0.000 0.000 0.000; C -1.681 -0.777 -0.471; H -2.509 -0.096 -0.254; H -1.722 -1.020 -1.537; H -1.854 -1.701 0.086; N 1.391 -0.264 1.028; H 1.499 -1.054 1.650; H 2.205 0.328 1.108; N 0.481 1.670 -0.886; H 1.347 2.183 -0.708; H -0.077 2.167 -1.585"}}], "run_times": ["ωB97X-D3(BJ) relaxations of a neutral species, with its vibrations, and its single points in four functionals and with spin–orbit coupling, and its ions at that structure, its Hartree–Fock orbitals and its dipole in small fields, in PySCF, 5 runs (3 to 11 atoms): 35 to 429 s each on 4 vCPUs (AMD EPYC, Intel Xeon).", "CCSD(T) in a quadruple-zeta basis, in PySCF, 2 runs (11 atoms): 231 to 293 s each on 8 vCPUs (AMD EPYC, Intel Xeon).", "search over the ions' shapes, conformers and spins, with the learned potential OrbMol-v2, 5 runs (3 to 11 atoms): 16 to 44 s each on 4 vCPUs (AMD EPYC).", "ωB97X-D3(BJ) relaxations of a cation, with its vibrations, and its single points in four functionals and with spin–orbit coupling, in PySCF, 5 runs (3 to 11 atoms): 17 to 430 s each on 4 vCPUs (AMD EPYC).", "ωB97X-D3(BJ) relaxations of an anion, in PySCF (11 atoms): 206 s on 4 vCPUs (AMD EPYC).", "CCSD(T) in a quadruple-zeta basis, in PySCF, 12 runs (3 to 8 atoms): 9 to 148 s each on 4 vCPUs (AMD EPYC).", "ωB97X-D3(BJ) relaxations of an anion, with its vibrations, and its single points in four functionals and with spin–orbit coupling, in PySCF, 4 runs (3 to 8 atoms): 26 to 353 s each on 4 vCPUs (AMD EPYC)."]}